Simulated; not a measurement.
{"formula": "Pb2NbO2(SeO3)2Br", "space_group": "P2_1", "property": "Bader charges", "method": {"name": "r²SCAN, with Bader's analysis of the density", "program": "our DFT code", "known_error": "In our tests on over 100 crystals, our DFT code's and VASP's mean charges of an element differed by 0.01 e in the median, and by about 0.3 e at most, in perchlorates, where our DFT code's match a calculation with all the electrons."}, "notes": ["Sites are numbered by element in the order of the structure's list, and are given only where an element's atoms differ by 0.05 e or more.", "A Bader charge is not an oxidation state: in a salt it's usually smaller, and in an alloy it also counts how the atoms share the space.", "Our own script averages the atoms' charges, and gives any maximum of the density on a bond between two like atoms of a non-metal or metalloid to those atoms.", "The values leave out spin–orbit coupling.", "The remaining notes are on the crystal's structure and ground state.", "The gap in r²SCAN is typically 20 to 30% too narrow, by our tests."], "structure": {"cell": {"a": 8.697, "b": 5.462, "c": 10.855, "beta": 112.41}, "sites": [["Pb", "2a", 0.1844, 0, 0.1956], ["Pb", "2a", 0.316, 0.4385, 0.5233], ["Nb", "2a", 0.342, 0.4318, 0.9297], ["Se", "2a", 0.112, 0.9344, 0.7953], ["Se", "2a", 0.4839, 0.4342, 0.271], ["Br", "2a", 0.126, 0.9218, 0.4518], ["O", "2a", 0.0935, 0.3919, 0.2597], ["O", "2a", 0.1304, 0.2002, 0.8862], ["O", "2a", 0.1742, 0.7163, 0.9217], ["O", "2a", 0.3203, 0.3705, 0.1264], ["O", "2a", 0.3281, 0.4851, 0.7644], ["O", "2a", 0.4226, 0.6858, 0.3322], ["O", "2a", 0.438, 0.2099, 0.3652], ["O", "2a", 0.4729, 0.132, 0.9664]], "relaxed_in": "r²SCAN", "starting_structure": "a calculated one from the Open Quantum Materials Database"}, "values": {"mean_charges_e": {"Pb": 1.46, "Nb": 2.85, "Se": 2.05, "Br": -0.64, "O": -1.16}, "charges_of_unlike_sites_e": {"O1": -1.15, "O2": -1.17, "O3": -1.17, "O4": -1.17, "O5": -1.08, "O6": -1.16, "O7": -1.16, "O8": -1.19}, "mean_basin_volumes_Å3": {"Pb": 23.1, "Nb": 9.4, "Se": 15.1, "Br": 34.4, "O": 14.8}}, "ground_state": {"method": "r²SCAN", "program": "our DFT code", "energy_above_hull_meV_per_atom": 0, "magnetic_order": "none"}, "run_times": {"this_property": ["Our DFT code, r²SCAN single point with Bader charges (28 atoms, 96 k-points): 41 s on 16 vCPUs (Intel Xeon)."]}}